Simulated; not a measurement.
{"series": "On CoF₂(110), one Co atom takes 2 of an anionic ligand in exchange for the surface's halide", "what_changes": "the ligand", "about": "These values are gathered from the members' own records, and the series may have further members that aren't given here. A pair of members is compared in the methods that have both. The methods disagree on it if two put it in opposite orders, each by more than any stated margin, and it's otherwise too close to tell if one is within that margin. Signs are counted likewise. A percentage is null where the mean size is within the margin. Agreement between methods doesn't show that they're right.", "quantities": [{"quantity": "the energy to take up the last ligand from its acid, in eV", "methods_and_checks": ["A model of a step in thermal atomic layer etching. Materials and reagents are varied systematically, so this pair needn't be a known or workable etch. Each value is the energy of its equation's right side less the left, so a large positive one is a very unfavourable step. What isn't in square brackets is a gas. Each gas is the one written molecule, though some would condense or form dimers, as those of Al and Ga do strongly. Plane-wave PAW DFT, with no zero-point terms. Learned potentials proposed the structures, r²SCAN+rVV10 converged them, and any other method is a single point on those. RPBE has no dispersion term, so can put a state that dispersion binds, as it does a large adsorbed molecule, far too high. This sort missed our check against the temperatures at which chlorosilanes and TiCl₄ begin to etch fluoride powders, which tests only an order. Over 17 cases, the energy of an atom's whole removal from one flat face in r²SCAN+rVV10 put 28 of 38 like pairs (74%) in the measured order, where the mark was 75% and chance gives 50%. Those cases rest on seven slabs, and no other ligand or sort of surface was tested. With two or more ligands on the atom, one search alone can miss a far lower form. "], "members": [{"member": "CH₃", "note": "No reliable value was found."}, {"member": "Cl", "note": "[Co with 1 Cl] + HCl → [Co with 2 Cl] + HF. HSE06-D3(BJ), RPBE and rev-vdW-DF2 are less sure here. Its own record lists a doubt.", "r²SCAN+rVV10": -0.31, "HSE06-D3(BJ)": -0.32, "rev-vdW-DF2": -0.35, "RPBE": -0.03}, {"member": "acac", "note": "[Co with 1 acac] + Hacac → [Co with 2 acac] + HF. With 2 acac, a form with a ligand on a neighbouring atom may lie lower. With 2 acac, 1 of the surface's own F has gone to a new site, and that state's energy includes this, on which the methods can differ much. acac is acetylacetonate. HSE06-D3(BJ), RPBE and rev-vdW-DF2 are less sure here.", "r²SCAN+rVV10": -0.27, "HSE06-D3(BJ)": -0.05, "rev-vdW-DF2": -0.18, "RPBE": 1.3}, {"member": "hfac", "note": "[Co with 1 hfac] + Hhfac → [Co with 2 hfac] + HF. With 2 hfac, a form with a ligand on a neighbouring atom may lie lower. hfac is hexafluoroacetylacetonate. HSE06-D3(BJ), RPBE and rev-vdW-DF2 are less sure here.", "r²SCAN+rVV10": 0.17, "HSE06-D3(BJ)": 0.49, "rev-vdW-DF2": 0.19, "RPBE": 1.5}], "agreement": {"margin": 0.03, "all methods but RPBE": {"on_each_member's_sign": {"agree": 3, "disagree": 0}, "on_each_pair's_order": {"agree": 3, "disagree": 0}}, "all methods": {"on_each_member's_sign": {"agree": 1, "disagree": 1, "too_close_to_tell": 1}, "on_each_pair's_order": {"agree": 3, "disagree": 0}}, "HSE06-D3(BJ) against r²SCAN+rVV10": {"on_each_member's_sign": {"agree": 3, "disagree": 0}, "on_each_pair's_order": {"agree": 3, "disagree": 0}, "mean_difference": 0.177, "mean_absolute_difference_as_percent_of_the_mean_size": 73.3, "mean_absolute_difference_in_changes_between_members_as_percent_of_their_mean_size": 68.7}, "rev-vdW-DF2 against r²SCAN+rVV10": {"on_each_member's_sign": {"agree": 3, "disagree": 0}, "on_each_pair's_order": {"agree": 3, "disagree": 0}, "mean_difference": 0.0233, "mean_absolute_difference_as_percent_of_the_mean_size": 20.0, "mean_absolute_difference_in_changes_between_members_as_percent_of_their_mean_size": 27.1}, "RPBE against r²SCAN+rVV10": {"on_each_member's_sign": {"agree": 1, "disagree": 1, "too_close_to_tell": 1}, "on_each_pair's_order": {"agree": 3, "disagree": 0}, "mean_difference": 1.06, "mean_absolute_difference_as_percent_of_the_mean_size": 424.0, "mean_absolute_difference_in_changes_between_members_as_percent_of_their_mean_size": 268.8}}}, {"quantity": "the energy for the atom to leave with its ligands, in eV", "methods_and_checks": ["A model of a step in thermal atomic layer etching. Materials and reagents are varied systematically, so this pair needn't be a known or workable etch. Each value is the energy of its equation's right side less the left, so a large positive one is a very unfavourable step. What isn't in square brackets is a gas. Each gas is the one written molecule, though some would condense or form dimers, as those of Al and Ga do strongly. Plane-wave PAW DFT, with no zero-point terms. Learned potentials proposed the structures, r²SCAN+rVV10 converged them, and any other method is a single point on those. RPBE has no dispersion term, so can put a state that dispersion binds, as it does a large adsorbed molecule, far too high. This sort missed our check against the temperatures at which chlorosilanes and TiCl₄ begin to etch fluoride powders, which tests only an order. Over 17 cases, the energy of an atom's whole removal from one flat face in r²SCAN+rVV10 put 28 of 38 like pairs (74%) in the measured order, where the mark was 75% and chance gives 50%. Those cases rest on seven slabs, and no other ligand or sort of surface was tested. With two or more ligands on the atom, one search alone can miss a far lower form. "], "members": [{"member": "CH₃", "note": "No reliable value was found."}, {"member": "Cl", "note": "[Co with 2 Cl] → [vacancy] + CoCl₂. In r²SCAN+rVV10 the vacancy can heal by 0.5 eV. HSE06-D3(BJ), RPBE and rev-vdW-DF2 are less sure here. Its own record lists a doubt.", "r²SCAN+rVV10": 4.2, "HSE06-D3(BJ)": 3.88, "rev-vdW-DF2": 3.13, "RPBE": 1.27}, {"member": "acac", "note": "[Co with 2 acac] → [vacancy] + Co(acac)₂. With 2 acac, a form with a ligand on a neighbouring atom may lie lower. With 2 acac, 1 of the surface's own F has gone to a new site, and that state's energy includes this, on which the methods can differ much. In r²SCAN+rVV10 another spin of Co(acac)₂ lies within 0.3 eV, which the other methods didn't calculate and may prefer. In r²SCAN+rVV10 the vacancy can heal by 0.5 eV. HSE06-D3(BJ), RPBE and rev-vdW-DF2 are less sure here.", "r²SCAN+rVV10": 3.79, "HSE06-D3(BJ)": 3.23, "rev-vdW-DF2": 2.75, "RPBE": -0.62}, {"member": "hfac", "note": "[Co with 2 hfac] → [vacancy] + Co(hfac)₂. With 2 hfac, a form with a ligand on a neighbouring atom may lie lower. In r²SCAN+rVV10 another spin of Co(hfac)₂ lies within 0.3 eV, which the other methods didn't calculate and may prefer. In r²SCAN+rVV10 the vacancy can heal by 0.5 eV. HSE06-D3(BJ), RPBE and rev-vdW-DF2 are less sure here.", "r²SCAN+rVV10": 3.32, "HSE06-D3(BJ)": 2.4, "rev-vdW-DF2": 2.15, "RPBE": -1.46}], "agreement": {"margin": 0.03, "all methods but RPBE": {"on_each_member's_sign": {"agree": 3, "disagree": 0}, "on_each_pair's_order": {"agree": 3, "disagree": 0}}, "all methods": {"on_each_member's_sign": {"agree": 1, "disagree": 2}, "on_each_pair's_order": {"agree": 3, "disagree": 0}}, "HSE06-D3(BJ) against r²SCAN+rVV10": {"on_each_member's_sign": {"agree": 3, "disagree": 0}, "on_each_pair's_order": {"agree": 3, "disagree": 0}, "mean_difference": -0.6, "mean_absolute_difference_as_percent_of_the_mean_size": 15.9, "mean_absolute_difference_in_changes_between_members_as_percent_of_their_mean_size": 68.2}, "rev-vdW-DF2 against r²SCAN+rVV10": {"on_each_member's_sign": {"agree": 3, "disagree": 0}, "on_each_pair's_order": {"agree": 3, "disagree": 0}, "mean_difference": -1.09, "mean_absolute_difference_as_percent_of_the_mean_size": 29.0, "mean_absolute_difference_in_changes_between_members_as_percent_of_their_mean_size": 14.8}, "RPBE against r²SCAN+rVV10": {"on_each_member's_sign": {"agree": 1, "disagree": 2}, "on_each_pair's_order": {"agree": 3, "disagree": 0}, "mean_difference": -4.04, "mean_absolute_difference_as_percent_of_the_mean_size": 107.2, "mean_absolute_difference_in_changes_between_members_as_percent_of_their_mean_size": 210.2}}}, {"quantity": "the energy of the whole removal from this site, in eV", "methods_and_checks": ["A model of a step in thermal atomic layer etching. Materials and reagents are varied systematically, so this pair needn't be a known or workable etch. Each value is the energy of its equation's right side less the left, so a large positive one is a very unfavourable step. What isn't in square brackets is a gas. Each gas is the one written molecule, though some would condense or form dimers, as those of Al and Ga do strongly. Plane-wave PAW DFT, with no zero-point terms. Learned potentials proposed the structures, r²SCAN+rVV10 converged them, and any other method is a single point on those. RPBE has no dispersion term, so can put a state that dispersion binds, as it does a large adsorbed molecule, far too high. This sort missed our check against the temperatures at which chlorosilanes and TiCl₄ begin to etch fluoride powders, which tests only an order. Over 17 cases, the energy of an atom's whole removal from one flat face in r²SCAN+rVV10 put 28 of 38 like pairs (74%) in the measured order, where the mark was 75% and chance gives 50%. Those cases rest on seven slabs, and no other ligand or sort of surface was tested. With two or more ligands on the atom, one search alone can miss a far lower form. "], "members": [{"member": "CH₃", "note": "[surface] + 2 CH₄ → [vacancy] + Co(CH₃)₂ + 2 HF. In r²SCAN+rVV10 the vacancy can heal by 0.5 eV. HSE06-D3(BJ), RPBE and rev-vdW-DF2 are less sure here.", "r²SCAN+rVV10": 7.44, "HSE06-D3(BJ)": 7.07, "rev-vdW-DF2": 6.14, "RPBE": 4.8}, {"member": "Cl", "note": "[surface] + 2 HCl → [vacancy] + CoCl₂ + 2 HF. In r²SCAN+rVV10 the vacancy can heal by 0.5 eV. HSE06-D3(BJ), RPBE and rev-vdW-DF2 are less sure here. Its own record lists a doubt.", "r²SCAN+rVV10": 3.44, "HSE06-D3(BJ)": 3.08, "rev-vdW-DF2": 2.29, "RPBE": 0.98}, {"member": "acac", "note": "[surface] + 2 Hacac → [vacancy] + Co(acac)₂ + 2 HF. In r²SCAN+rVV10 another spin of Co(acac)₂ lies within 0.3 eV, which the other methods didn't calculate and may prefer. In r²SCAN+rVV10 the vacancy can heal by 0.5 eV. HSE06-D3(BJ), RPBE and rev-vdW-DF2 are less sure here.", "r²SCAN+rVV10": 2.86, "HSE06-D3(BJ)": 2.63, "rev-vdW-DF2": 1.94, "RPBE": 0.9}, {"member": "hfac", "note": "[surface] + 2 Hhfac → [vacancy] + Co(hfac)₂ + 2 HF. In r²SCAN+rVV10 another spin of Co(hfac)₂ lies within 0.3 eV, which the other methods didn't calculate and may prefer. In r²SCAN+rVV10 the vacancy can heal by 0.5 eV. HSE06-D3(BJ), RPBE and rev-vdW-DF2 are less sure here.", "r²SCAN+rVV10": 2.58, "HSE06-D3(BJ)": 2.39, "rev-vdW-DF2": 1.68, "RPBE": 0.67}], "agreement": {"margin": 0.03, "all methods but RPBE": {"on_each_member's_sign": {"agree": 4, "disagree": 0}, "on_each_pair's_order": {"agree": 6, "disagree": 0}}, "all methods": {"on_each_member's_sign": {"agree": 4, "disagree": 0}, "on_each_pair's_order": {"agree": 6, "disagree": 0}}, "HSE06-D3(BJ) against r²SCAN+rVV10": {"on_each_member's_sign": {"agree": 4, "disagree": 0}, "on_each_pair's_order": {"agree": 6, "disagree": 0}, "mean_difference": -0.287, "mean_absolute_difference_as_percent_of_the_mean_size": 7.0, "mean_absolute_difference_in_changes_between_members_as_percent_of_their_mean_size": 4.4}, "rev-vdW-DF2 against r²SCAN+rVV10": {"on_each_member's_sign": {"agree": 4, "disagree": 0}, "on_each_pair's_order": {"agree": 6, "disagree": 0}, "mean_difference": -1.07, "mean_absolute_difference_as_percent_of_the_mean_size": 26.2, "mean_absolute_difference_in_changes_between_members_as_percent_of_their_mean_size": 9.4}, "RPBE against r²SCAN+rVV10": {"on_each_member's_sign": {"agree": 4, "disagree": 0}, "on_each_pair's_order": {"agree": 6, "disagree": 0}, "mean_difference": -2.24, "mean_absolute_difference_as_percent_of_the_mean_size": 55.0, "mean_absolute_difference_in_changes_between_members_as_percent_of_their_mean_size": 17.7}}}, {"quantity": "the energy of the whole removal from the bulk crystal, in eV", "methods_and_checks": ["A model of a step in thermal atomic layer etching. Materials and reagents are varied systematically, so this pair needn't be a known or workable etch. Each value is the energy of its equation's right side less the left, so a large positive one is a very unfavourable step. What isn't in square brackets is a gas. Each gas is the one written molecule, though some would condense or form dimers, as those of Al and Ga do strongly. Plane-wave PAW DFT, with no zero-point terms. Learned potentials proposed the structures, r²SCAN+rVV10 converged them, and any other method is a single point on those. RPBE has no dispersion term, so can put a state that dispersion binds, as it does a large adsorbed molecule, far too high. This sort missed our check against the temperatures at which chlorosilanes and TiCl₄ begin to etch fluoride powders, which tests only an order. Over 17 cases, the energy of an atom's whole removal from one flat face in r²SCAN+rVV10 put 28 of 38 like pairs (74%) in the measured order, where the mark was 75% and chance gives 50%. Those cases rest on seven slabs, and no other ligand or sort of surface was tested. With two or more ligands on the atom, one search alone can miss a far lower form. "], "members": [{"member": "CH₃", "note": "[Co's share of the crystal] + 2 CH₄ → Co(CH₃)₂ + 2 HF.", "r²SCAN+rVV10": 6.2, "HSE06-D3(BJ)": 5.93, "rev-vdW-DF2": 5.26, "RPBE": 4.35}, {"member": "Cl", "note": "[Co's share of the crystal] + 2 HCl → CoCl₂ + 2 HF. Its own record lists a doubt.", "r²SCAN+rVV10": 2.19, "HSE06-D3(BJ)": 1.94, "rev-vdW-DF2": 1.42, "RPBE": 0.53}, {"member": "acac", "note": "[Co's share of the crystal] + 2 Hacac → Co(acac)₂ + 2 HF. In r²SCAN+rVV10 another spin of Co(acac)₂ lies within 0.3 eV, which the other methods didn't calculate and may prefer.", "r²SCAN+rVV10": 1.62, "HSE06-D3(BJ)": 1.48, "rev-vdW-DF2": 1.07, "RPBE": 0.46}, {"member": "hfac", "note": "[Co's share of the crystal] + 2 Hhfac → Co(hfac)₂ + 2 HF. In r²SCAN+rVV10 another spin of Co(hfac)₂ lies within 0.3 eV, which the other methods didn't calculate and may prefer.", "r²SCAN+rVV10": 1.34, "HSE06-D3(BJ)": 1.24, "rev-vdW-DF2": 0.81, "RPBE": 0.23}], "agreement": {"margin": 0.03, "all methods but RPBE": {"on_each_member's_sign": {"agree": 4, "disagree": 0}, "on_each_pair's_order": {"agree": 6, "disagree": 0}}, "all methods": {"on_each_member's_sign": {"agree": 4, "disagree": 0}, "on_each_pair's_order": {"agree": 6, "disagree": 0}}, "HSE06-D3(BJ) against r²SCAN+rVV10": {"on_each_member's_sign": {"agree": 4, "disagree": 0}, "on_each_pair's_order": {"agree": 6, "disagree": 0}, "mean_difference": -0.19, "mean_absolute_difference_as_percent_of_the_mean_size": 6.7, "mean_absolute_difference_in_changes_between_members_as_percent_of_their_mean_size": 4.1}, "rev-vdW-DF2 against r²SCAN+rVV10": {"on_each_member's_sign": {"agree": 4, "disagree": 0}, "on_each_pair's_order": {"agree": 6, "disagree": 0}, "mean_difference": -0.698, "mean_absolute_difference_as_percent_of_the_mean_size": 24.6, "mean_absolute_difference_in_changes_between_members_as_percent_of_their_mean_size": 9.6}, "RPBE against r²SCAN+rVV10": {"on_each_member's_sign": {"agree": 4, "disagree": 0}, "on_each_pair's_order": {"agree": 6, "disagree": 0}, "mean_difference": -1.45, "mean_absolute_difference_as_percent_of_the_mean_size": 50.9, "mean_absolute_difference_in_changes_between_members_as_percent_of_their_mean_size": 18.0}}}]}